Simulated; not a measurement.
{"formula": "CaZn2P2", "space_group": "P-3m1", "property": "infrared spectrum", "method": {"name": "r²SCAN, from the harmonic vibrations at Γ and the Born charges", "program": "dft", "known_error": "In our tests of r²SCAN on 200 measured infrared and Raman lines of 41 crystals, half of the frequencies were within 1.6% and nine in ten within 7%, soft ones worst, but no intensity was compared with a measurement."}, "notes": ["By symmetry, the optical modes are 2A1g + 2Eg, seen in Raman spectra alone; and 2A2u + 2Eu, seen in infrared spectra alone.", "The lines are at their harmonic, transverse frequencies. Stability away from Γ wasn't calculated. Intensities are areas, averaged over directions and for a mole of the formula as it's written. A relative one has the largest as 100, and is null where symmetry forbids the line. Brackets give the direction of the field that is absorbed. Only the main shares of the kinetic energy are given. A line with no motion named may still stretch bonds.", "The remaining notes are on the crystal's structure and ground state.", "The gap in r²SCAN is typically 20 to 30% too narrow, by our tests."], "values": {"infrared_active_lines": 4, "strongest_line_cm-1": 272, "its_intensity_km_per_mol": 1578, "total_intensity_km_per_mol": 2612, "highest_polar_longitudinal_frequency_cm-1": 342, "lines": [{"frequency_cm-1": 92, "symmetry": "Eg", "relative_intensity": null, "raman_active": true, "kinetic_energy": "Zn 77%, P 23%"}, {"frequency_cm-1": 134, "symmetry": "A1g", "relative_intensity": null, "raman_active": true, "kinetic_energy": "Zn 99%"}, {"frequency_cm-1": 156, "symmetry": "Eu (⊥ c)", "relative_intensity": 2, "raman_active": false, "kinetic_energy": "Ca 76%, Zn 24%"}, {"frequency_cm-1": 214, "symmetry": "A2u (∥ c)", "relative_intensity": 58, "raman_active": false, "kinetic_energy": "P 73%, Zn 18%", "motion": "stretches Zn–P"}, {"frequency_cm-1": 231, "symmetry": "A2u (∥ c)", "relative_intensity": 5, "raman_active": false, "kinetic_energy": "Ca 75%, Zn 25%"}, {"frequency_cm-1": 272, "symmetry": "Eu (⊥ c)", "relative_intensity": 100, "raman_active": false, "kinetic_energy": "P 73%, Zn 19%", "motion": "stretches Zn–P"}, {"frequency_cm-1": 280, "symmetry": "Eg", "relative_intensity": null, "raman_active": true, "kinetic_energy": "P 77%, Zn 23%", "motion": "stretches Zn–P"}, {"frequency_cm-1": 303, "symmetry": "A1g", "relative_intensity": null, "raman_active": true, "kinetic_energy": "P 99%", "motion": "stretches Zn–P"}]}, "structure": {"cell": {"a": 4.014, "c": 6.811}, "sites": [["Ca", "1a", 0, 0, 0], ["Zn", "2d", "1/3", "2/3", 0.3668], ["P", "2d", "1/3", "2/3", 0.7366]], "relaxed_in": "r²SCAN", "starting_structure": "a measured one from the Crystallography Open Database"}, "ground_state": {"method": "r²SCAN", "program": "dft", "energy_above_hull_meV_per_atom": 0, "magnetic_order": "none"}, "notes_on_the_results": {"notes": ["The Born charges, as means over directions and each element's atoms, are 2.63 for Ca, 1.77 for Zn and −3.09 for P."]}, "run_times": {"this_property": ["r²SCAN DFPT Γ-point phonons, permittivity and Born charges with their ground state (5 atoms, 288 k-points, 1,120-point k-mesh for the field's response in a reduced basis): 2.1 min on 16 vCPUs (Intel Xeon)."]}}